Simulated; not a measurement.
{"formula": "NiIr3Sb8", "space_group": "P2/m", "property": "Mössbauer parameters", "of": {"nucleus": "193Ir"}, "method": {"name": "r²SCAN", "program": "dft", "known_error": "These runs use's own PAW data, which differ from the ground state's."}, "notes": ["Spin–orbit coupling is left out, which can move the gradients at and beside Ir and Sb. In our tests it moved some heavy elements' by next to nothing, and Bi's in Bi₂Se₃ by over half."], "values": {"sites": {"Ir1": {"isomer_shift_mm_per_s": -0.14, "quadrupole_splitting_mm_per_s": 3.08, "Vzz_1e21_V_per_m2": 19.6, "asymmetry": 0.34, "Vzz_axis": "along b"}, "Ir2": {"isomer_shift_mm_per_s": -0.12, "quadrupole_splitting_mm_per_s": 2.78, "Vzz_1e21_V_per_m2": 17.6, "asymmetry": 0.39, "Vzz_axis": "along b"}}, "mean_isomer_shift_mm_per_s": -0.12}, "structure": {"cell": {"a": 5.412, "b": 3.806, "c": 13.036, "beta": 89.94}, "sites": [["Ni", "1a", 0, 0, 0], ["Ir", "1c", 0, 0, 0.5], ["Ir", "2n", 0.4985, 0.5, 0.7535], ["Sb", "2m", 0.2025, 0, 0.1776], ["Sb", "2m", 0.2057, 0, 0.6826], ["Sb", "2n", 0.2859, 0.5, 0.9345], ["Sb", "2n", 0.2963, 0.5, 0.4304]], "relaxed_in": "r²SCAN", "starting_structure": "a calculated one, made by putting other elements into a structure from the Materials Project or the Crystallography Open Database and relaxing it with the learned potential PET-OMat"}, "ground_state": {"method": "r²SCAN", "program": "dft", "energy_above_hull_meV_per_atom": 49, "magnetic_order": "none"}, "notes_on_the_results": {"notes": ["The parameters are for atoms at rest. Velocities are for the γ ray of 73 keV. The splitting has the sign of eQVzz, for the ground level's tabulated quadrupole moment Q of +751 mb (Stone, IAEA, INDC(NDS)-0833, 2021). A site's number counts its element's sites in the structure's order.", "By Löwdin's projections in the DFT code, Ir1's d orbitals hold 8.21 electrons, and dxy + dx²−y² − (dxz + dyz)/2 − dz² is −0.02, with z along the axis of Vzz; Ir2's d orbitals hold 8.20 electrons, and dxy + dx²−y² − (dxz + dyz)/2 − dz² is −0.02, with z along the axis of Vzz. These counts move charge from anions to cations, so they compare only between sites with like neighbours, and to about 0.03 electron. A positive imbalance makes Vzz more positive, but uneven p orbitals, which aren't counted, often outweigh it.", "The isomer shift is against Ir metal, from the density at the nucleus by a straight line that is fitted to the measured shifts of 7 sites. So few sites make the known error itself unsure, and five of them are complex ions, which we calculated in salts of our own choice."]}, "run_times": {"this_property": ["r²SCAN single point with electric field gradients (12 atoms, 702 k-points): 78 s on 16 vCPUs (Intel Xeon).", "r²SCAN single point with electric field gradients on a coarser k-mesh as a check (12 atoms, 320 k-points): 70 s on 4 vCPUs (Intel Xeon).", "r²SCAN single point (12 atoms, 320 k-points): 24 s on 16 vCPUs (AMD EPYC).", "Together these used 32 vCPU-minutes."]}}